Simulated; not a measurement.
{"formula": "Ca(AsF6)2", "space_group": "P-4m2", "property": "lattice thermal conductivity", "of": {"temperature_K": 300}, "method": {"name": "harmonic phonons by finite displacements in r²SCAN+rVV10", "program": "Our DFT code for the forces and phonopy 4.13 for the interpolation, with our own scripts for the force constants and sums", "known_error": "In our tests of r²SCAN, 11 of 136 crystals with a measured structure had an imaginary mode, and in 7 crystals whose lowest mode was at 20i to 73i cm⁻¹, VASP's lay within 9 cm⁻¹ of it."}, "notes": ["The remaining notes are on the crystal's structure and ground state.", "The gap of a halide in r²SCAN+rVV10 is typically 25 to 35% too narrow, by our tests."], "caution": "Some of these results are doubtful; see the notes after them.", "values": {"conductivity_W_per_m_K": null}, "structure": {"cell": {"a": 5.281, "c": 7.47}, "sites": [["Ca", "1a", 0, 0, 0], ["As", "2g", 0, 0.5, 0.2522], ["F", "2g", 0, 0.5, 0.0123], ["F", "2g", 0, 0.5, 0.4778], ["F", "8l", 0.2269, 0.2619, 0.2347]], "relaxed_in": "r²SCAN+rVV10", "starting_structure": "a calculated one from the Materials Project"}, "ground_state": {"method": "r²SCAN+rVV10", "program": "our DFT code", "energy_above_hull_meV_per_atom": 42, "magnetic_order": "none"}, "notes_on_the_results": {"notes": ["No conductivity was calculated, since the Boltzmann equation needs every phonon to be real.", "There are imaginary modes at 6 of the 6 wavevectors that were calculated. The lowest calculated mode is 77i cm⁻¹ at Γ. It has 96% of its kinetic energy on F. F moves furthest. So the crystal would distort at 0 K, unless zero-point motion prevents it. Heat can make such a structure stable, which harmonic phonons can't show.", "The remaining notes are on the crystal's structure and ground state.", "The crystal lies 42 meV per atom above another structure of this formula, one built by analogy with a form of MnAs₂F₁₂, in space group I-42d."]}, "run_times": {"this_property": ["Our DFT code, r²SCAN+rVV10 single point, 15 runs (15 atoms, 64 k-points): 14 to 20 s each on 4 vCPUs (AMD EPYC), summing to 4.7 min.", "Our DFT code, r²SCAN+rVV10 single point, 47 runs (30 atoms, 32 k-points): 11 to 18 s each on 16 vCPUs (AMD EPYC), summing to 11 min.", "Our DFT code, r²SCAN DFPT permittivity and Born charges with their ground state (15 atoms, 75 k-points, further k-points of its own for the field's response): 9 s on 16 vCPUs (AMD EPYC).", "phonopy, phonon spectrum and thermal properties from given force constants (15 atoms): 2 s on 4 vCPUs (AMD EPYC).", "phonopy, phonon density of states from given force constants (15 atoms): 2 s on 4 vCPUs (AMD EPYC).", "Together these used 3.2 vCPU-hours."]}}